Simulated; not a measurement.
{"formula": "CaRuF6", "space_group": "P312", "property": "effective masses", "method": {"name": "r²SCAN without spin–orbit coupling or phonons, as the bare bands' conductivity masses, averaged over each edge's carriers at 300 K", "program": "The DFT code and BoltzTraP2 26.3.1"}, "notes": ["A carrier's mass is the harmonic mean over directions.", "The distance to the next band is the least at one k-point, among the states within 0.1 eV of the edge.", "The masses are averaged over magnetic domains.", "The moments are held in their order, which a real crystal may have lost at 300 K. Another order, even of nearly the same energy, can halve or double a heavy mass.", "Values are capped at 50 mₑ. A heavier mass is only rough, and the interpolation's noise can make it far too light.", "The magnetic cell is 4 times as large as the crystal's primitive cell. That folds the bands, so the next band can be the same one, brought from another wavevector.", "The remaining notes are on the crystal's structure and ground state.", "r²SCAN can choose the wrong magnetic order, or give one to a crystal that really has none."], "caution": "Some of these results are doubtful; see the notes after them.", "structure": {"cell": {"a": 5.152, "c": 5.043}, "sites": [["Ca", "1a", 0, 0, 0], ["Ru", "1d", "1/3", "2/3", 0.5], ["F", "6l", 0.0351, 0.366, 0.2721]], "relaxed_in": "r²SCAN", "starting_structure": "a calculated one from the Alexandria database"}, "values": {"electron_mass_mₑ": "over 50", "electron_masses_by_direction_mₑ": {"in the ab plane": "over 50", "along c": "over 50"}, "electron_density_of_states_mass_mₑ": 37, "effective_density_of_conduction_states_at_300_K_per_cm3": 5.6e+21, "distance_to_the_next_conduction_band_of_its_spin_eV": 0.01, "hole_mass_mₑ": "over 50", "hole_masses_by_direction_mₑ": {"in the ab plane": "over 50", "along c": "over 50"}, "hole_density_of_states_mass_mₑ": 26, "effective_density_of_valence_states_at_300_K_per_cm3": 3.2e+21, "distance_to_the_next_valence_band_of_its_spin_eV": 0.02}, "ground_state": {"method": "r²SCAN", "program": "dft", "energy_above_hull_meV_per_atom": 0, "magnetic_order": "antiferromagnetic", "kind_of_order_is_decided_in_this_method": false}, "notes_on_the_results": {"notes": ["Electrons: 480 mₑ in the ab plane and 320 along c, with a harmonic mean of 410. Their density-of-states mass, with all bands and valleys, is 36.8 mₑ. At the edge's own wavevector, the next band of its spin lies 0.02 eV higher. Among the states within 0.1 eV of the edge, that vertical distance falls to about 0.01 eV.", "Holes: 440 mₑ in the ab plane and 89 along c, with a harmonic mean of 190. Their density-of-states mass, with all bands and valleys, is 25.5 mₑ. At the edge's own wavevector, the next band of its spin lies 0.06 eV lower. Among the states within 0.1 eV of the edge, that vertical distance falls to about 0.02 eV.", "The gap of these bands, 0.73 eV, is well under HSE06's, 2.56, so their edges may be other states than the real ones, or have other shapes.", "The remaining notes are on the crystal's structure and ground state.", "The magnetic order is undecided, since the lowest states are too close to rank with confidence.", "In its magnetic order, a distortion strains the crystal by up to 0.9% and shifts atoms by up to 0.03 Å, which is averaged out in the structure that is given.", "Without a U, the gap in r²SCAN of a compound with moments on an open d shell can be several times too narrow.", "The ground state leaves out spin–orbit coupling, which is strong on Ru, and can change or remove the moments, and with them the order and any gap."], "on_the_method": {"known_error": "We have no test on magnets or on bands as narrow as its electrons' and holes', whose masses depend strongly on the functional, and whose real carriers often hop as small polarons."}}, "run_times": {"this_property": ["r²SCAN single point with band energies, 5 runs (32 atoms, 128 k-points, spin-polarised): from 77 s (bands at 1 k-point) to 5.3 min (bands at 320 k-points) on 16 vCPUs (AMD EPYC), summing to 14 min.", "BoltzTraP2, band interpolation and Boltzmann transport (32 atoms, 12 bands, 42 irreducible k-points): 6 s on 4 vCPUs (AMD EPYC).", "Together these used 3.8 vCPU-hours."]}}